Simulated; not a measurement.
{"formula": "Y2Cu5Ga5", "space_group": "Pmmm", "property": "optical response and colour of a metal", "method": {"name": "r²SCAN", "program": "dft", "known_error": "In our tests on 21 metals, its reflectance near 633 nm missed the measured one by 4 percentage points in the median, but by 19 to 28 in copper, TiN and AuAl₂, and in an earlier test by 38 in VN."}, "notes": ["The spectrum is that of independent particles, without local fields or spin–orbit coupling. The free electrons' damping isn't calculated, but taken as 0.1 eV. The transitions between bands are smeared by 0.1 eV, and their lifetimes, which would smooth peaks and dips, are left out.", "A reflectance is a flat surface's at normal incidence, and the colour is that of its mirror reflection in daylight. They and ε are means over polarisations. The film is free-standing and has that mean ε, and the sunlight is AM1.5G. The sphere is far smaller than the wavelength, and a value for a range is a mean over photon energy.", "r²SCAN puts the filled d bands of Cu too high, so any transitions from them begin too low, in a true metal by some tenths of an eV.", "The lowest plasmon is taken as the first energy at which ε₁ rises through zero with an ε₂ under 2, or under 5 if that zero is sharp. The strongest peak of energy loss can lie far higher. Over 8 eV ε₁ often grazes zero, so the plasmon can be many eV wide, and another zero could have counted. Its energy hasn't been tested against measurement."], "structure": {"cell": {"a": 3.958, "b": 5.221, "c": 9.294}, "sites": [["Y", "1a", 0, 0, 0], ["Y", "1g", 0, 0.5, 0.5], ["Cu", "1d", 0.5, 0, 0.5], ["Cu", "4v", 0.5, 0.2463, 0.2515], ["Ga", "1f", 0.5, 0.5, 0], ["Ga", "2q", 0, 0, 0.3335], ["Ga", "2r", 0, 0.5, 0.1855]], "relaxed_in": "r²SCAN", "starting_structure": "a calculated one from the Alexandria database"}, "values": {"unscreened_plasma_energy_of_free_electrons_eV": 4.75, "least_unscreened_plasma_energy_over_polarisations_eV": 4.5, "polarisation_of_plasmon_and_onset": "along a", "lowest_plasmon_eV": 14.43, "interband_onset_eV": null, "reflectance_percent": {"450 nm": 52, "550 nm": 53, "633 nm": 59, "650 nm": 59}, "permittivity_at_633_nm": {"ε1": -4.4, "ε2": 22}, "interband_ε2": {"0.5 eV": 47, "0.75 eV": 30, "1 eV": 26, "1.25 eV": 25, "1.5 eV": 26, "2 eV": 21, "3 eV": 15, "5 eV": 8.5}, "plasmonic_quality_−ε1/ε2_at_633_nm": 0.2, "colour_CIELAB": {"L*": 79, "a*": 4, "b*": 3, "C*": 5}, "sunlight_absorbed_by_an_opaque_piece_percent": 40, "daylight_through_a_10_nm_film_percent": 25, "width_of_hyperbolic_range_eV": 0.0, "absorption_of_a_small_sphere_in_water_um2_per_um3": {"400 to 700 nm": 15, "700 to 1350 nm": 5.4}, "mean_interband_ε2_from_800_to_2500_nm": 29}, "ground_state": {"method": "r²SCAN", "program": "dft", "energy_above_hull_meV_per_atom": 83, "magnetic_order": "none"}, "notes_on_the_results": {"notes": ["The free electrons' plasma energy is 4.75 eV (5.2 along a, 4.5 along b and 4.5 along c). The plasmon is given for light polarised along a, where the crystal conducts best. With the transitions between bands, the lowest plasmon lies at 14.43 eV, where that polarisation's ε₁ rises through zero and ε₂, with the free electrons' part, is 0.57.", "For light polarised along a, the ε₂ of the transitions between bands is already over 1 at 0.3 eV, the lowest energy that is looked at, so no onset is given. A clear window, in which it stays under 1 just above the plasmon, is looked for only where the plasmon lies under 5 eV.", "At 633 nm, depending on the polarisation, it reflects 63% along a, 58% along b and 58% along c, a contrast of 5 points.", "The absorption of a small sphere of it in water has no strong, clear peak between 0.5 and 5 eV, but rises to 63 μm² per μm³ by 5 eV. The sphere's plasmon needs ε₁ near −3.5 and a small ε₂.", "From 1.09 eV to 1.80 eV, ε₁ is negative for one polarisation and positive for another, and that is the widest of several such stretches. But to count as hyperbolic it has to be larger in size than ε₂ in both, and no such range is 0.05 eV wide. Within that stretch it comes nearest at 1.36 eV, where ε is −7.0 + 31i along a, −0.16 + 20i along b and 5.3 + 28i along c."]}, "run_times": {"this_property": ["r²SCAN single point with independent-particle optics (12 atoms, 336 k-points, 168-point k-mesh for the optics, 161 bands, k·p interpolation between the k-points): 2.5 min on 4 vCPUs (Intel Xeon)."]}}